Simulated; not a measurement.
{"formula": "Fe5W(PO4)6", "space_group": "P1", "property": "relaxed structure and formation energy", "method": {"name": "r²SCAN+U (U = 2.5 eV on Fe and 3 eV on W)", "program": "dft", "known_error": "On oxides and halides with a U in our tests, it missed measured formation enthalpies by 0.03 eV per atom and volumes by 1% on average. Its competing phases and elements may have used any of our builds. Put on one zero, their energies agreed within 0.13 meV per atom in nine of ten, but about one magnetic run in fifty ended in another state."}, "notes": ["A learned potential took the relaxation's first steps, and DFT finished it. No distortion of lower symmetry was looked for, except any that an order of spins or orbitals brings, so the crystal may be unstable against one.", "The values with spin–orbit coupling rest on a further run, with no atom moved and the spins started along c. All the others leave it out.", "The hull is built from a list of measured and predicted phases of these elements, in the same method. Most of those were relaxed by a learned potential and then loosely by DFT, which in a few left the potential's cell as it was.", "The energies of the metals with a U, and of O₂, F₂ and Cl₂, each have a shift that is fitted to measured formation enthalpies.", "A label such as Fe1 counts that element's sites, in the structure's order.", "The formation energy is relative to Fe's fitted energy, W's fitted energy, black P (measured enthalpies usually start from red P or else from white P, which lies higher) and O₂'s fitted energy.", "Our list of phases has no other structure of this formula, so none was compared.", "The relaxed crystal is itself among the listed phases, one from the Materials Project.", "The formation energy isn't corrected for spin–orbit coupling.", "The gap in r²SCAN+U may be too narrow, but a U on Mo or W can also open a gap in a crystal that is really a metal.", "The magnetic orders were compared without spin–orbit coupling, which is strong on W, and can change which is lowest.", "r²SCAN+U can choose the wrong magnetic order, or give one to a crystal that really has none.", "With a U, an order of the d orbitals can distort a crystal far more than it really does."], "caution": "Some of these results are doubtful; see the notes after them.", "structure": {"cell": {"a": 8.447, "b": 8.522, "c": 8.527, "alpha": 60.73, "beta": 61.03, "gamma": 61.02}, "sites": [["Fe", "1a", 0, 0, 0], ["Fe", "1a", 0.1407, 0.1432, 0.1412], ["Fe", "1a", 0.5007, 0.5021, 0.501], ["Fe", "1a", 0.6428, 0.6457, 0.6446], ["Fe", "1a", 0.7858, 0.7906, 0.7906], ["W", "1a", 0.287, 0.2899, 0.2895], ["P", "1a", 0.0969, 0.6934, 0.3984], ["P", "1a", 0.1886, 0.6076, 0.8917], ["P", "1a", 0.3967, 0.0997, 0.694], ["P", "1a", 0.603, 0.8934, 0.1889], ["P", "1a", 0.6936, 0.3989, 0.1004], ["P", "1a", 0.8895, 0.1906, 0.607], ["O", "1a", 0.0289, 0.6369, 0.8363], ["O", "1a", 0.0547, 0.2129, 0.4067], ["O", "1a", 0.0874, 0.8828, 0.2342], ["O", "1a", 0.1443, 0.531, 0.3277], ["O", "1a", 0.1473, 0.7587, 0.963], ["O", "1a", 0.2087, 0.4082, 0.0579], ["O", "1a", 0.2346, 0.0859, 0.8849], ["O", "1a", 0.2534, 0.6452, 0.4675], ["O", "1a", 0.3255, 0.1446, 0.5321], ["O", "1a", 0.3854, 0.5884, 0.7362], ["O", "1a", 0.4011, 0.0586, 0.21], ["O", "1a", 0.4628, 0.2578, 0.6451], ["O", "1a", 0.532, 0.3254, 0.1462], ["O", "1a", 0.5535, 0.906, 0.7007], ["O", "1a", 0.5853, 0.7359, 0.3831], ["O", "1a", 0.6322, 0.8402, 0.0296], ["O", "1a", 0.6444, 0.4648, 0.2575], ["O", "1a", 0.6973, 0.5562, 0.9075], ["O", "1a", 0.7337, 0.386, 0.5855], ["O", "1a", 0.7545, 0.9668, 0.1479], ["O", "1a", 0.836, 0.0304, 0.6369], ["O", "1a", 0.8863, 0.237, 0.0887], ["O", "1a", 0.9012, 0.699, 0.5535], ["O", "1a", 0.9613, 0.1505, 0.7583]], "relaxed_in": "r²SCAN+U (U = 2.5 eV on Fe and 3 eV on W)", "before_relaxation": {"source": "a calculated one from the Materials Project", "space_group": "R3", "cell": {"a": 8.707, "c": 20.866}, "sites": [["Fe", "3a", 0, 0, 0], ["Fe", "3a", 0, 0, 0.1393], ["Fe", "3a", 0, 0, 0.3514], ["Fe", "3a", 0, 0, 0.4952], ["Fe", "3a", 0, 0, 0.6375], ["W", "3a", 0, 0, 0.8523], ["P", "9b", 0.0048, 0.2932, 0.2444], ["P", "9b", 0.0381, 0.6684, 0.4091], ["O", "9b", 0, 0.1962, 0.3054], ["O", "9b", 0.0092, 0.8108, 0.805], ["O", "9b", 0.0137, 0.1821, 0.9169], ["O", "9b", 0.0219, 0.8355, 0.4199], ["O", "9b", 0.1418, 0.4671, 0.8501], ["O", "9b", 0.1435, 0.6765, 0.3504], ["O", "9b", 0.1662, 0.4827, 0.2373], ["O", "9b", 0.166, 0.6845, 0.7375]]}}, "values": {"formation_energy_eV_per_atom": -2.214, "energy_above_hull_meV_per_atom": 25, "band_gap_eV": 1.64, "gap_is_direct": true, "least_direct_gap_eV": 1.64, "density_g_per_cm3": 3.87, "volume_Å3_per_atom": 12.31, "magnetic_order": "ferrimagnetic", "kind_of_order_is_decided_in_this_method": false, "net_moment_μB_per_formula_unit": 12.0, "band_gap_with_spin_orbit_eV": 1.57, "dimensions_of_bonding": 3, "is_polar": true, "nearest_neighbours_Å": {"P–O": 1.5, "Fe–O": 1.91, "W–O": 1.91}, "neighbours": {"Fe1, Fe3 and Fe5": "6 O at 1.91 to 2.13 Å [FeO₆ octahedron, uneven bonds, angles 77 to 100°]", "Fe2": "6 O at 2.09 to 2.31 Å", "Fe4": "6 O (1 at 2.13, 1 at 2.14 and 4 at 2.19 Å)", "W": "6 O at 1.91 to 2.03 Å [WO₆ octahedron, angles 80 to 98°]", "P1, P2, P3, P4, P5 and P6": "4 O at 1.50 to 1.60 Å", "O1, O5, O8, O12, O16, O17, O20, O21 and O24": "1 P at 1.50 to 1.51 Å and 1 Fe at 1.91 to 1.94 Å (P–O–Fe 150 to 156°)", "O2, O6 and O11": "1 P at 1.59 to 1.60 Å, 1 W at 2.00 to 2.03 Å and 1 Fe at 2.24 to 2.31 Å", "O3, O7, O10, O14, O15, O18, O19, O22 and O23": "1 P at 1.53 to 1.54 Å and 2 Fe at 2.04 to 2.19 Å", "O4, O9 and O13": "1 P at 1.57 to 1.58 Å and 1 W at 1.91 to 1.92 Å (P–O–W 153 to 155°)"}, "shortest_distances_of_other_pairs_Å": {"Fe–Fe": 2.93, "Fe–W": 3.04}, "lowest_mixture_of_other_formulas": [{"formula": "Fe7(P2O7)4", "space_group": "C222_1", "share_of_atoms": 0.299, "formation_energy_eV_per_atom": -2.24}, {"formula": "Fe3(P2O7)2", "space_group": "Pnma", "share_of_atoms": 0.292, "formation_energy_eV_per_atom": -2.247, "structure_is_from": "the Materials Project"}, {"formula": "Fe7(PO4)6", "space_group": "P-1", "share_of_atoms": 0.257, "formation_energy_eV_per_atom": -2.199, "structure_is_from": "the Materials Project"}, {"formula": "W2O4(PO4)", "space_group": "P2_12_12_1", "share_of_atoms": 0.153, "formation_energy_eV_per_atom": -2.293, "structure_is_from": "the Materials Project"}], "energy_above_that_mixture_meV_per_atom": 25}, "notes_on_the_results": {"notes": ["The crystal's structure is within 0.1 Å of space group R3.", "The crystal's relaxation began in space group R3 with 36 atoms in the primitive cell, and didn't keep that symmetry.", "Through their 6 O, Fe1, Fe3 and Fe5 each share a face with 1 Fe, and corners with 6 P. Through its 6 O, Fe2 shares faces with 1 Fe and 1 W, and corners with 6 P. Through its 6 O, Fe4 shares faces with 2 Fe, and corners with 6 P. Through its 6 O, W shares a face with 1 Fe, and corners with 6 P. Through its 4 O, each P shares corners with 5 Fe and 1 W.", "The magnetic order is undecided, since the lowest states are too close to rank with confidence.", "Occupations of the d shells' natural orbitals, out of 1 for each spin, with U = 2.5 eV on Fe and 3 eV on W: Fe2, majority 1.00 × 2, 0.99 × 3 and minority 0.99, 0.09, 0.06, 0.02 × 2; Fe1, majority 1.00, 0.99 × 4 and minority 0.22, 0.21, 0.11, 0.10, 0.07; Fe5, majority 1.00, 0.99 × 4 and minority 0.21, 0.20, 0.10 × 2, 0.08; Fe4, majority 1.00 × 3, 0.99 × 2 and minority 0.97, 0.09, 0.07, 0.02 × 2. Other sites are left out.", "The electrons with a U may settle in several states, and this is the lowest that a search found in this cell. The orbitals with a U have less symmetry than the starting structure, and the atoms were free to follow.", "The band gap is direct, at a point near k = (0.19, −0.02, 0.36). Both edges of the gap belong to the minority spin. The valence bands are as high at the zone-boundary point k = (0, 0, 0.5), to within 0.01 eV. The conduction bands are as low at the zone-boundary point k = (0.5, 0, 0.5), to within 0.01 eV. Here k is in the reciprocal axes of the conventional cell."]}, "run_times": {"relaxation_and_ground_state": ["The learned potential PET-OMat, first guess at the structure, which DFT may not use (36 atoms): 11 s on 4 vCPUs (Intel Xeon).", "r²SCAN+U single point (36 atoms, 3×3×3 k-mesh, spin-polarised): 31 s on 16 vCPUs (AMD EPYC).", "r²SCAN+U search for the lowest filling of the orbitals, 3 runs (36 atoms, spin-polarised, light settings): from 6.5 min to 18 min (both of those: 8 k-points) on 4 vCPUs (AMD EPYC), summing to 36 min.", "r²SCAN+U single point, 55 runs: from 16 s (36 atoms, 3×3×3 k-mesh, light settings) to 6.0 min (72 atoms, 45 k-points, spin-polarised) on 16 vCPUs (AMD EPYC), summing to 44 min.", "r²SCAN+U relaxation, 8 runs (36 atoms, spin-polarised): from 2.4 min (3×3×3 k-mesh, 6 steps) to 4.6 min (3×3×3 k-mesh, 12 steps) on 16 vCPUs (AMD EPYC), summing to 28 min.", "r²SCAN+U single point with band energies, 3 runs (36 atoms, spin-polarised): from 44 s (3×3×3 k-mesh, bands at 17 k-points) to 3.1 min (90 k-points, bands at 120 k-points) on 16 vCPUs (AMD EPYC), summing to 6.7 min.", "r²SCAN+U+SOC single point with band energies (36 atoms, 3×3×3 k-mesh, bands at 17 k-points): 2.4 min on 16 vCPUs (AMD EPYC).", "Together these used 24 vCPU-hours."]}}